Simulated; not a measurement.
{"formula": "ErBiGeO5", "space_group": "Pbca", "property": "effective masses", "method": {"name": "r²SCAN without spin–orbit coupling or phonons, as the bare bands' conductivity masses, averaged over each edge's carriers at 300 K", "program": "Our DFT code and BoltzTraP2 26.3.1"}, "notes": ["A carrier's mass is the harmonic mean over directions.", "The distance to the next band is the least at one k-point, among the states within 0.1 eV of the edge.", "Spin–orbit coupling on its heavy atoms can change the masses markedly.", "Real 4f levels, which are left out, can lie within the gap, and then take the place of a band edge.", "Coordinates of k are in the reciprocal axes of the conventional cell.", "The remaining notes are on the crystal's structure and ground state.", "Er is calculated as trivalent, with its 4f electrons held in the core, so their moment and levels are left out. Its PAW file is pslibrary's, regenerated with an added f projector that was set by agreement with VASP.", "The gap in r²SCAN is usually too narrow, but the 4f levels that are left out, above all Pr's and Tb's, can really lie inside a wide gap, and make the real one narrower still.", "With spin–orbit coupling a gap in r²SCAN is usually too narrow, so it needn't be nearer the real one than the gap without.", "The ground state's values with spin–orbit coupling are our DFT code's without it, plus the changes that VASP finds in r²SCAN, since our DFT code can't add it with our PAW files that hold 4f electrons in the core."], "caution": "Some of these results are doubtful; see the notes after them.", "structure": {"cell": {"a": 5.31, "b": 15.246, "c": 10.957}, "sites": [["Er", "8c", 0.0109, 0.0531, 0.1412], ["Bi", "8c", 0.0425, 0.7369, 0.1461], ["Ge", "8c", 0.0069, 0.0958, 0.5971], ["O", "8c", 0.062, 0.1983, 0.6693], ["O", "8c", 0.1455, 0.5211, 0.8082], ["O", "8c", 0.1904, 0.6242, 0.0265], ["O", "8c", 0.1977, 0.5618, 0.5414], ["O", "8c", 0.2498, 0.6508, 0.2648]], "relaxed_in": "r²SCAN", "starting_structure": "a measured one from the Crystallography Open Database"}, "values": {"electron_mass_mₑ": 0.55, "electron_masses_by_direction_mₑ": {"along c": 0.5, "along b": 0.57, "along a": 0.59}, "electron_density_of_states_mass_mₑ": 0.54, "effective_density_of_conduction_states_at_300_K_per_cm3": 9.9e+18, "conduction_bottom_at": "Γ", "distance_to_the_next_conduction_band_eV": 0.32, "hole_mass_mₑ": 4.6, "hole_masses_by_direction_mₑ": {"along b": 3.7, "along c": 5.0, "along a": 5.3}, "hole_density_of_states_mass_mₑ": 6.1, "effective_density_of_valence_states_at_300_K_per_cm3": 3.8e+20, "valence_top_at": "near k = (0.27, 0, 0)", "distance_to_the_next_valence_band_eV": 0.0}, "ground_state": {"method": "r²SCAN", "program": "our DFT code", "energy_above_hull_meV_per_atom": 0, "magnetic_order_without_4f_moments": "none"}, "notes_on_the_results": {"notes": ["The remaining notes are on the crystal's structure and ground state.", "The ground state's band edges weren't searched for again with spin–orbit coupling, so its gap with that may be too wide."], "on_the_method": {"known_error": "We have no test on bands as narrow as its holes', whose masses depend strongly on the functional, and whose real carriers often hop as small polarons."}}, "run_times": {"this_property": ["Our DFT code, r²SCAN single point with band energies, 7 runs (64 atoms, 12 k-points): from 13 s (bands at 1 k-point) to 4.2 min (bands at 320 k-points) on 16 vCPUs (AMD EPYC), summing to 13 min.", "BoltzTraP2, band interpolation and Boltzmann transport (64 atoms, 20 bands, 391 irreducible k-points): 9 s on 4 vCPUs (AMD EPYC).", "Together these used 3.5 vCPU-hours."]}}